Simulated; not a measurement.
{"formula": "AcSbBr6", "space_group": "C2/m", "property": "spin–orbit splittings at the band edges", "method": {"name": "r²SCAN with spin–orbit coupling", "program": "dft", "known_error": "In our tests on 11 semiconductors with no atom heavier than tellurium, r²SCAN's split-off energies were typically 5% under the measured ones (in Carrier and Wei, arXiv:cond-mat/0403409), while its gaps are usually too narrow, and its spin splittings have had only one test against measurement (Sakano et al., arXiv:1205.3005)."}, "notes": ["The bands, and so the gap, were made self-consistent with spin–orbit coupling, with no atom moved.", "The crystal has an inversion, which with time reversal keeps every level twofold, so no band's spins are split.", "Coordinates of k are in the reciprocal axes of the conventional cell.", "The remaining notes are on the crystal's structure and ground state.", "The gap of a halide in r²SCAN+rVV10 is typically 25 to 35% too narrow, by our tests.", "With spin–orbit coupling a gap in r²SCAN+rVV10 is usually too narrow, so it needn't be nearer the real one than the gap without."], "values": {"r²SCAN_gap_without_the_coupling_eV": 2.83, "r²SCAN_gap_with_the_coupling_eV": 2.68, "valence_top_at": "near k = (0, 0.03, 0.5)", "conduction_bottom_at": "near k = (0.33, 1, −0.17)", "valence_spin_splitting_meV": 0, "valence_spin_splitting_coefficient_α_eV_Å": 0, "conduction_spin_splitting_meV": 0, "conduction_spin_splitting_coefficient_α_eV_Å": 0}, "structure": {"cell": {"a": 7.274, "b": 11.612, "c": 7.183, "beta": 106.4}, "sites": [["Ac", "2a", 0, 0, 0], ["Sb", "2d", 0, 0.5, 0.5], ["Br", "4i", 0.2423, 0, 0.7235], ["Br", "8j", 0.2209, 0.3303, 0.742]], "relaxed_in": "r²SCAN+rVV10", "starting_structure": "a calculated one from the Alexandria database"}, "ground_state": {"method": "r²SCAN+rVV10", "program": "dft", "energy_above_hull_meV_per_atom": 124, "magnetic_order": "none"}, "notes_on_the_results": {"notes": ["Without the coupling, neither edge is a threefold level that lies clear of the other bands, so no split-off energy is given."]}, "run_times": {"this_property": ["r²SCAN single point, 2 runs (8 atoms): 8 s (30 k-points) and 19 s (150 k-points) on 4 vCPUs (Intel Xeon).", "r²SCAN single point with band energies, 2 runs (8 atoms, 30 k-points): 17 s (bands at 41 k-points) and 22 s (bands at 79 k-points) on 4 vCPUs (Intel Xeon).", "r²SCAN+SOC single point with band energies (8 atoms, 30 k-points, with a search for the band edges over many further k-points): 4.8 min on 16 vCPUs (Intel Xeon).", "Together these used 81 vCPU-minutes."]}}